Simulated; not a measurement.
{"formula": "KNaCdO2", "space_group": "C2/m", "property": "relaxed structure and formation energy", "method": {"name": "r²SCAN", "program": "dft", "known_error": "On oxides and halides in our tests, it missed measured formation enthalpies by 0.07 eV per atom and volumes by 1% on average. Its competing phases and elements may have used any of our builds. Put on one zero, their energies agreed within 0.13 meV per atom in nine of ten, but about one magnetic run in fifty ended in another state."}, "notes": ["A learned potential took the relaxation's first steps, and DFT finished it. No distortion of lower symmetry was looked for, except any that an order of spins or orbitals brings, so the crystal may be unstable against one.", "The hull is built from a list of measured and predicted phases of these elements, in the same method. Most of those were relaxed by a learned potential and then loosely by DFT, which in a few left the potential's cell as it was.", "A label such as O1 counts that element's sites, in the structure's order.", "The formation energy is relative to bcc K, bcc Na, hcp Cd and O₂ molecules.", "The gap of an oxide of Zn, Cd, In or tetravalent Sn in r²SCAN is often half the real one."], "values": {"formation_energy_eV_per_atom": -1.301, "energy_above_hull_meV_per_atom": 22, "cohesive_energy_eV_per_atom": 3.04, "band_gap_eV": 1.21, "gap_is_direct": false, "least_direct_gap_eV": 1.25, "density_g_per_cm3": 3.84, "volume_Å3_per_atom": 17.87, "magnetic_order": "none", "dimensions_of_bonding": 3, "is_polar": false, "nearest_neighbours_Å": {"Cd–O": 2.07, "Na–O": 2.26, "K–O": 2.7}, "neighbours": {"K": "5 O (3 at 2.70 and 2 at 2.86 Å) [distorted KO₅ square pyramid]", "Na": "4 O (2 at 2.26, 1 at 2.33 and 1 at 2.34 Å) [NaO₄, with angles of 100, 101, 105 and 123°]", "Cd": "3 O (1 at 2.07 and 2 at 2.17 Å) [CdO₃ trigonal plane]", "O1": "2 Cd at 2.17 Å, 1 Na at 2.33 Å and 3 K (1 at 2.70 and 2 at 2.86 Å)", "O2": "1 Cd at 2.07 Å, 3 Na (2 at 2.26 and 1 at 2.34 Å) and 2 K at 2.70 Å"}, "shortest_distances_of_other_pairs_Å": {"Na–Na": 2.93, "K–Na": 3.21, "Na–Cd": 3.32, "K–Cd": 3.44, "K–K": 3.59, "Cd–Cd": 3.59}, "lowest_mixture_of_other_formulas": [{"formula": "K2CdO2", "space_group": "Pbcn", "share_of_atoms": 0.5, "formation_energy_eV_per_atom": -1.298, "structure_is_from": "the Materials Project"}, {"formula": "Na2CdO2", "space_group": "C2/c", "share_of_atoms": 0.5, "formation_energy_eV_per_atom": -1.348, "structure_is_from": "our own calculations"}], "energy_above_that_mixture_meV_per_atom": 22}, "structure": {"cell": {"a": 12.915, "b": 3.586, "c": 8.096, "beta": 107.57}, "sites": [["K", "4i", 0.1932, 0, 0.1454], ["Na", "4i", 0.1695, 0, 0.5354], ["Cd", "4i", 0.4727, 0, 0.2643], ["O", "4i", 0.1269, 0, 0.7953], ["O", "4i", 0.3593, 0, 0.6429]], "relaxed_in": "r²SCAN", "before_relaxation": {"source": "a calculated one from the Alexandria database", "space_group": "C2/m", "cell": {"a": 13.141, "b": 3.638, "c": 8.269, "beta": 107.79}, "sites": [["K", "4i", 0.1922, 0, 0.1449], ["Na", "4i", 0.1678, 0, 0.5337], ["Cd", "4i", 0.4735, 0, 0.2628], ["O", "4i", 0.1266, 0, 0.7951], ["O", "4i", 0.3585, 0, 0.6452]]}}, "notes_on_the_results": {"notes": ["Through its 4 O, Na shares edges with 2 Na, and corners with 2 Na (Na–O–Na 105°) and 5 Cd. Through its 3 O, Cd shares corners with 5 Na and 2 Cd (Cd–O–Cd 111°). That count leaves out K.", "Another structure of this formula, one from our own calculations in space group C2/c, lies 21 meV per atom below the crystal. That structure has a formation energy of −1.322 eV per atom and 17.2 Å³ per atom, and is listed with 10 atoms in its primitive cell. On its own mesh of k-points, that structure's gap is 1.6 eV in r²SCAN.", "No moments survive from a start with parallel spins.", "The band gap is indirect, from the zone-boundary point k = (0, 0, 0.5) to Γ. The least direct gap lies at Γ. Here k is in the reciprocal axes of the conventional cell."]}, "run_times": {"relaxation_and_ground_state": ["The learned potential PET-MAD, first guess at the structure, which DFT may not use (10 atoms): 14 s on 4 vCPUs (AMD EPYC).", "r²SCAN single point, 2 runs (10 atoms): 12 s (60 k-points, spin-polarised) and 18 s (240 k-points) on 4 vCPUs (Intel Xeon).", "r²SCAN relaxation (10 atoms, 60 k-points, 5 steps): 14 s on 4 vCPUs (Intel Xeon).", "r²SCAN single point with band energies, 2 runs (10 atoms, 60 k-points): 9 s (bands at 10 k-points) and 16 s (bands at 87 k-points) on 4 vCPUs (Intel Xeon).", "Together these used 5.5 vCPU-minutes."]}}